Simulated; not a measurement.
{"formula": "HfNbB4", "space_group": "P6/mmm", "property": "optical response and colour of a metal", "method": {"name": "r²SCAN", "program": "dft", "known_error": "In our tests on 21 metals, its reflectance near 633 nm missed the measured one by 4 percentage points in the median, but by 19 to 28 in copper, TiN and AuAl₂, and in an earlier test by 38 in VN."}, "notes": ["The spectrum is that of independent particles, without local fields or spin–orbit coupling. The free electrons' damping isn't calculated, but taken as 0.1 eV. The transitions between bands are smeared by 0.1 eV, and their lifetimes, which would smooth peaks and dips, are left out.", "A reflectance is a flat surface's at normal incidence, and the colour is that of its mirror reflection in daylight. They and ε are means over polarisations. The film is free-standing and has that mean ε, and the sunlight is AM1.5G. The sphere is far smaller than the wavelength, and a value for a range is a mean over photon energy.", "The lowest plasmon is taken as the first energy at which ε₁ rises through zero with an ε₂ under 2, or under 5 if that zero is sharp. The strongest peak of energy loss can lie far higher. Over 8 eV ε₁ often grazes zero, so the plasmon can be many eV wide, and another zero could have counted. Its energy hasn't been tested against measurement."], "structure": {"cell": {"a": 3.12, "c": 6.788}, "sites": [["Hf", "1a", 0, 0, 0], ["Nb", "1b", 0, 0, 0.5], ["B", "4h", "1/3", "2/3", 0.2543]], "relaxed_in": "r²SCAN", "starting_structure": "a calculated one from the Alexandria database"}, "values": {"unscreened_plasma_energy_of_free_electrons_eV": 7.01, "least_unscreened_plasma_energy_over_polarisations_eV": 6.64, "polarisation_of_plasmon_and_onset": "none, as they are those of the mean ε", "lowest_plasmon_eV": 22.61, "interband_onset_eV": null, "reflectance_percent": {"450 nm": 44, "550 nm": 53, "633 nm": 62, "650 nm": 61}, "permittivity_at_633_nm": {"ε1": -8.0, "ε2": 18}, "interband_ε2": {"0.5 eV": 25, "0.75 eV": 22, "1 eV": 31, "1.25 eV": 28, "1.5 eV": 20, "2 eV": 16, "3 eV": 13, "5 eV": 8.7}, "plasmonic_quality_−ε1/ε2_at_633_nm": 0.45, "colour_CIELAB": {"L*": 78, "a*": 5, "b*": 11, "C*": 12}, "sunlight_absorbed_by_an_opaque_piece_percent": 36, "daylight_through_a_10_nm_film_percent": 32, "width_of_hyperbolic_range_eV": 0.0, "absorption_of_a_small_sphere_in_water_um2_per_um3": {"400 to 700 nm": 18, "700 to 1350 nm": 4.8}, "mean_interband_ε2_from_800_to_2500_nm": 26}, "ground_state": {"method": "r²SCAN", "program": "dft", "energy_above_hull_meV_per_atom": 0, "magnetic_order": "none"}, "notes_on_the_results": {"notes": ["The free electrons' plasma energy is 7.01 eV (7.2 across c and 6.6 along c). The mean ε₁ first rises through zero at 2.56 eV, but with an ε₂ of 12 that is too damped to count as a plasmon. The lowest zero that is sharp, or has little loss, is the plasmon at 22.61 eV.", "Up to 8 eV, the mean ε₂ of the transitions between bands has a local peak of 34 at 1.1 eV. It is already over 1 at 0.3 eV, the lowest energy that is looked at, so no onset is given. A clear window, in which it stays under 1 just above the plasmon, is looked for only where the plasmon lies under 5 eV.", "At 633 nm, depending on the polarisation, it reflects 60% across c and 66% along c, a contrast of 7 points by the unrounded values.", "The absorption of a small sphere of it in water has no strong, clear peak between 0.5 and 5 eV, but rises to 49 μm² per μm³ by 5 eV. The sphere's plasmon needs ε₁ near −3.5 and a small ε₂.", "From 6.12 eV to 7.67 eV, ε₁ is negative for one polarisation and positive for another, and that is the widest of several such stretches. But to count as hyperbolic it has to be larger in size than ε₂ in both, and no such range is 0.05 eV wide. Within that stretch it comes nearest at 6.96 eV, where ε is 0.44 + 8.0i across c and −0.68 + 8.5i along c."]}, "run_times": {"this_property": ["r²SCAN single point with independent-particle optics (6 atoms, 1,372 k-points, 31 empty bands): 9.8 min on 4 vCPUs (AMD EPYC)."]}}